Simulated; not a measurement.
{"formula": "Rb4NpO5", "space_group": "I4", "property": "altermagnetism and spin splitting", "method": {"name": "r²SCAN+U (U = 1 eV on Np)", "program": "our DFT code", "known_error": "Its classing of a given order agreed with a second analysis for all 137 antiferromagnets in our tests, so it is as sure as the calculated order and structure."}, "notes": ["These values belong to the calculated collinear order, which may well not be the real one, and another order would have others.", "The values leave out spin–orbit coupling.", "The remaining notes are on the crystal's structure and ground state.", "The moments on neptunium are the spins alone, without the orbital moment, which opposes the spin and is usually as large or larger. The real moments on neptunium, and their order, may be quite different, or they may vanish.", "With spin–orbit coupling a gap in r²SCAN+U is usually too narrow, so it needn't be nearer the real one than the gap without.", "r²SCAN+U can choose the wrong magnetic order, or give one to a crystal that really has none."], "values": {"is_altermagnet": false, "largest_spin_moment_within_a_sphere_μB": 1.01}, "structure": {"cell": {"a": 8.69, "c": 5.479}, "sites": [["Rb", "8c", 0.098, 0.3, 0], ["Np", "2a", 0, 0, 0.4813], ["O", "2a", 0, 0, 0.096], ["O", "8c", 0.0731, 0.218, 0.499]], "relaxed_in": "r²SCAN+U (U = 1 eV on Np)", "starting_structure": "a calculated one from the Alexandria database"}, "ground_state": {"method": "r²SCAN+U", "program": "our DFT code", "energy_above_hull_meV_per_atom": 8, "magnetic_order": "antiferromagnetic"}, "repeats": [{"of": "an analysis of altermagnetism", "report": ["VASP calculated it again in r²SCAN+U, from its magnetic order and with no atom moved. The largest moment in an atom's sphere is 1.02 μB, where it was 1.01.", "Spin symmetry: it isn't an altermagnet, since a translation takes one spin's atoms to the other's, which makes the two spins' bands the same at every k-point. None of the orders that the ground state searched is one.", "VASP made no search of its own for magnetic orders."], "run_times": {"this_calculation": ["Our DFT code, r²SCAN+U single point, 5 runs (20 atoms, spin-polarised): from 18 s (18 k-points, light settings) to 1.8 min (120 k-points) on 16 vCPUs (Intel Xeon), summing to 4.3 min.", "Our DFT code, r²SCAN+U search for the lowest filling of the orbitals, 2 runs (20 atoms, 8 k-points, spin-polarised, light settings): 52 to 61 s each on 4 vCPUs (Intel Xeon)."]}}], "notes_on_the_results": {"notes": ["In the calculated order, spins are opposed in all of the Np–Np pairs at 5.48 Å and in half at 6.73 Å. The real crystal's pattern can be another.", "It isn't an altermagnet, since a translation takes one spin's atoms to the other's, which makes the two spins' bands the same at every k-point. None of the orders that were searched is one."]}}